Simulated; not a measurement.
{"formula": "CeRu4As12", "space_group": "Im-3", "property": "band gap", "method": {"name": "HSE06, without phonons or spin–orbit coupling", "program": "dft", "known_error": "In our tests HSE06 closed several narrow gaps, of up to 0.3 eV, and an optical one of 0.75 eV. A zero can also be false where the real crystal has a lower symmetry."}, "notes": ["The remaining notes are on the crystal's structure and ground state.", "r²SCAN leaves the 4f electron of trivalent Ce at the Fermi level, which can make an insulator a metal. A partly filled 4f shell has several states in r²SCAN, and a calculation can end in one that is up to 0.1 eV per atom above the lowest.", "r²SCAN can give a metal moments that are too large, or that the real one lacks, and can choose the wrong order."], "caution": "Some of these results are doubtful; see the notes after them.", "structure": {"cell": {"a": 8.529}, "sites": [["Ce", "2a", 0, 0, 0], ["Ru", "8c", 0.25, 0.25, 0.25], ["As", "24g", 0, 0.1493, 0.3489]], "relaxed_in": "r²SCAN", "starting_structure": "a calculated one from the Materials Project"}, "values": {"band_gap_eV": 0.0, "sizes_of_the_largest_moments_within_atomic_spheres_μB": {"Ce": 1.01}}, "measured": ["Measured: optical gap 0.1 eV (filled skutterudite, optical)."], "ground_state": {"method": "r²SCAN", "program": "dft", "energy_above_hull_meV_per_atom": 0, "band_gap_eV": 0.0, "magnetic_order": "antiferromagnetic"}, "notes_on_the_results": {"notes": ["The valence and conduction bands overlap, by at least 0.36 eV.", "HSE06's state is the lower of two that were found with the d or f orbitals filled differently, by 2 meV per atom.", "The remaining notes are on the crystal's structure and ground state.", "The ground state's bands, in r²SCAN, touch or overlap only slightly, and that functional can close a real gap."]}, "run_times": {"this_property": ["HSE06 single point with band energies, 2 runs (34 atoms, 2×2×2 k-mesh, bands at 1 k-point, spin-polarised): 8.6 to 18 min each on 32 vCPUs (AMD EPYC).", "PBEsol+U single point, 3 runs (34 atoms, 4 k-points, spin-polarised): 45 to 97 s each on 4 vCPUs (AMD EPYC), summing to 3.3 min.", "PBEsol+U search for the lowest filling of the orbitals (34 atoms, 4 k-points, spin-polarised, light settings): 2.0 min on 16 vCPUs (AMD EPYC).", "Together these used 15 vCPU-hours."]}}